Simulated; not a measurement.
{"formula": "Zn3Se2S", "space_group": "Cc", "property": "point defect", "of": {"defect": "N on Se's site", "site": ["Se", "4a", 0.3817, 0.084, 0.1335]}, "method": {"name": "HSE06 supercell at one k-point, with the atoms held where r²SCAN left them after a search in PBEsol, and corrected for its size", "program": "VASP 6.6.1, with our DFT code for the band gap and the permittivities, and pydefect 0.10.1 for the correction"}, "notes": ["Only the nearest neighbours are listed, so longer bonds may be left out.", "The remaining notes are on the crystal's structure and ground state.", "The gap in r²SCAN is typically 20 to 30% too narrow, by our tests."], "caution": "Some of these results are doubtful; see the notes after them.", "structure": {"cell": {"a": 6.825, "b": 11.823, "c": 6.822, "beta": 109.44}, "sites": [["Zn", "4a", 0, 0.0775, 0], ["Zn", "4a", 0.0034, 0.2432, 0.513], ["Zn", "4a", 0.0186, 0.4165, 0.0135], ["Se", "4a", 0.3817, 0.084, 0.1335], ["Se", "4a", 0.3826, 0.2521, 0.6334], ["S", "4a", 0.3823, 0.4187, 0.1342]], "relaxed_in": "r²SCAN", "starting_structure": "a calculated one from the Alexandria database"}, "values": {"host_band_gap_eV": 2.67, "stable_charges": [0, -1], "transition_levels": [{"charges": "0/-1", "above_valence_band_eV": 0.09, "below_conduction_band_eV": 2.59, "kind": "shallow acceptor"}]}, "ground_state": {"method": "r²SCAN", "program": "our DFT code", "energy_above_hull_meV_per_atom": 5, "magnetic_order": "none"}, "notes_on_the_results": {"notes": ["Charges from +1 to −1 were calculated, in a supercell of 48 atoms whose images lie 10.4 Å apart. There, at one mean-value k-point, away from Γ, VASP relaxed eleven defect structures with PBEsol, and then, with r²SCAN, the best at each charge that the defect held. A relaxation stops, often at its first step in the second functional, once it is predicted to gain under 4 meV more in the first or 8 meV in the second, and that gain is counted. One that runs out of steps may have up to 50 meV left. The size correction (after Kumagai and Oba) uses a static permittivity of 9.2. Of two sites it is on the one that is lowest at a charge of −1, by 0.00 eV in PBEsol. Its other charges were started only there, and on another site its levels may differ.", "VASP then ran HSE06 on two of the defect's structures and on the perfect cell, with the atoms held. Those are the states that were stable in r²SCAN or might become so, and the hybrid hasn't tested any other charge. The valence-band top is the perfect cell's highest level, moved by r²SCAN's step from its k-point to the true top, and the gap of 2.7 eV is HSE06's by our DFT code.", "As the Fermi level rises through the gap, the defect's charge goes from 0 to −1. (0/−1) is shallow: no deeper state of its hole was found, and a hydrogen-like model with a calculated band mass of 0.54 free-electron masses binds it by roughly 0.086 eV. No positive state was found to be stable in the gap.", "Counting from the valence-band top, the study from r²SCAN's energies, in the same gap, has (0/−1) shallow, about 0.086 eV from the valence-band top by a hydrogen-like model.", "At a charge of −1, it has 4 Zn at 1.97 Å, where Se had 4 Zn at 2.45 Å.", "In HSE06 some of the charge is in a band at a charge of 0, so that state is left out.", "These further numbers aren't settled. A state at a charge of 0 isn't counted, since some of the charge is in a band. If it is counted, then by HSE06's own states, at 0 and −1, (0/−1) lies 0.27 eV above the valence-band top. The energy of so spread a hole depends on the cell. At its one k-point, the perfect crystal's highest filled level lies 0.09 eV below the valence-band top, and the hole gains up to 0.13 eV by exchange with itself.", "A shallow level's depth isn't the hybrid's own, since the model takes its mass and permittivity from the study in r²SCAN. HSE06 often makes so wide a gap too narrow, by a few tenths of an eV or, in the widest, by over 2 eV, so levels may lie further from one edge or both than is given, and one just inside the true gap may be missed."], "on_the_method": {"known_error": "Only two deep acceptors' levels were checked, which were 0.06 and 0.13 eV deeper than measured."}}, "run_times": {"this_property": ["Our DFT code, r²SCAN single point (12 atoms, 36 k-points): 8 s on 4 vCPUs (AMD EPYC 9R45).", "Our DFT code, HSE06 single point with band energies (12 atoms, 36 k-points, bands at 1 k-point): 87 s on 16 vCPUs (AMD EPYC).", "Our DFT code, r²SCAN single point with band energies (12 atoms, 80 k-points, bands at 4 k-points): 19 s on 4 vCPUs (Intel Xeon).", "Our DFT code, r²SCAN DFPT Γ-point phonons, permittivity and Born charges with their ground state (12 atoms, 4×4×4 k-mesh, 6×6×6 k-mesh for the density and further k-points of its own for the field's response): 2.6 min on 16 vCPUs (AMD EPYC).", "pydefect, finite-size charge corrections, 11 runs: 2 to 3 s each on 4 vCPUs, summing to 24 s.", "Its runs, timed or not, include those on the perfect crystal, and the semilocal search for the defect's structures."]}}